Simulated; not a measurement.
{"material": "amorphous SiO₂/largely crystalline HfO₂ with an oxide layer of 75% Mo and 25% La", "family": "dipole layers between amorphous silica and largely crystalline hafnia", "design": {"dopant": "Mo", "codopant": "La", "share": 25}, "added_cations_1e14_per_cm2": {"La": 1.81, "Mo": 5.44}, "method": "Learned potentials made this structure. NEP89 quenched the two films, and PET-MAD relaxed them, and then, with every mass set to 25 u, melted the middle of the stack at 5000 K, held it at 3200 K for 4.5 ps, cooled it to 1400 K in 9 ps and then to 100 K, and relaxed it. r²SCAN at 500 eV (PAW, Γ point, dipole correction) then relaxed it for up to 12 steps, towards 0.12 eV/Å. Atoms tagged 0 stayed where the potentials put them, and those tagged 2 moved as one body. The undoped stacks' and crystalline oxides' values were calculated beforehand in the DFT code, with the same PAW files. A threshold shift is the vacuum step of a blank, which is the same stack with a layer of HfO₂, less this stack's.", "check_against_measurements": "This method missed its check: for six elements, differences between mean shifts were 0.32 V off, where 0.25 was allowed and predicting no change gives 0.44. That supports a large change's direction, and not its size. The other quantities are unchecked. No measured shift was compared for Mo.", "limits": "There is no silicon channel, gate metal or fixed charge, and the layer was put at the interface by hand. The potentials have no explicit long-range electrostatics. PET-MAD's energies favour large dipoles more than r²SCAN's do, so it probably exaggerates differences between layers. The slab's free faces can set its gap. The melt's height is fixed by an assumed volume for each oxide, which the added thickness mostly repeats.", "note": "This is one small glass. Its step scatters from glass to glass by 0.6 to 1.2 V, depending on the layer, so only the mean of many is a prediction. A state's shares are as the DFT code divides it among the atoms, and another division would give other shares.", "zero_of_the_shifts": "The blank only adds HfO₂ to HfO₂, which should shift nothing, yet its vacuum step lies 0.26 ± 0.05 V from that of the stack with no layer, for an unknown cause. So the zero of these shifts is unsure by about that much, and those from the blank were mostly more negative than the measured ones.", "threshold_shift_of_all_cells_V": {"mean": -0.326, "standard_error": 0.084, "cells": 125, "mean_from_the_stack_with_no_layer": -0.053}, "r2SCAN": {"vacuum_step_hafnia_less_silica_eV": -1.949, "slab_gap_eV": 1.103, "highest_filled_state_shares": {"O": 0.94, "Si": 0.04, "Hf": 0.0, "La": 0.02, "Mo": 0.0}, "lowest_empty_state_shares": {"O": 0.37, "Si": 0.0, "Hf": 0.05, "La": 0.0, "Mo": 0.58}, "threshold_shift_V": 0.683, "largest_force_left_eV_per_angstrom": 0.119, "dopants": {"La": {"effective_coordination_number": 4.19, "oxygen_bond_angstrom": 2.329, "share_of_its_oxygens_on_Si": 0.67, "share_of_its_oxygens_on_Hf": 0.11}, "Mo": {"effective_coordination_number": 4.01, "oxygen_bond_angstrom": 1.787, "share_of_its_oxygens_on_Si": 0.19, "share_of_its_oxygens_on_Hf": 0.5}}, "Si_O_Si_bridges": 44, "oxygens_on_one_Si": 9, "O_O_bonds": 0}, "structure_from_the_learned_potentials": {"cell_angstrom": [10.5, 10.5, 30.0], "elements": "O O Si O O O O O O Si Si O Si Si Si O O O Si O O O Si O O O Si Si O O Si O O O Si O Si O O Si O O O O O Si O Si O Si Si O O Si Si Si O O O O O Si O O O O Si Si O O O O Hf O O Hf Hf O O Hf O O O Hf O O O O O O O O O Hf O O O Hf Hf O O Hf O Hf O O Hf O Hf O Hf O O O Hf O Hf Hf O O O O O Hf Hf O Hf Hf Hf Hf O O O O O O Hf O O O O Hf O O O O O O O O O La Mo O O O O Mo O O Mo O O O La Mo O O O Mo Mo O O", "tags": "01111011100000101111101111100001011011100010001001100011011011101101010121122121111122211211222211222111122221212111122222112112111111221122222211111111111111111111111111111", "positions_angstrom": [[4.499, 5.243, 7.871], [2.129, 2.691, 9.376], [5.879, 3.131, 13.835], [6.611, 7.019, 12.221], [2.982, 6.628, 12.797], [5.368, 9.921, 7.701], [6.216, 4.627, 13.248], [1.119, 10.141, 11.127], [9.108, 5.97, 10.79], [0.792, 3.009, 8.522], [7.914, 2.068, 6.247], [8.447, 5.785, 8.381], [2.76, 0.124, 5.507], [0.438, 2.083, 5.737], [8.75, 6.921, 9.554], [2.792, 8.955, 5.094], [2.208, 1.299, 13.157], [9.863, 8.185, 9.621], [9.646, 5.236, 12.101], [7.377, 7.724, 9.78], [1.438, 7.677, 11.01], [0.823, 3.657, 5.352], [4.41, 10.28, 10.606], [5.772, 0.703, 9.716], [3.611, 9.777, 12.031], [9.523, 1.14, 11.412], [3.306, 2.807, 10.468], [3.788, 9.513, 7.895], [1.086, 4.467, 7.803], [6.609, 2.054, 5.242], [2.963, 7.455, 5.924], [5.112, 6.51, 10.119], [4.731, 3.863, 5.617], [7.649, 2.567, 10.462], [4.212, 5.327, 9.485], [4.02, 1.155, 5.089], [2.778, 2.838, 13.356], [0.729, 5.555, 12.224], [5.625, 9.11, 10.967], [8.201, 5.135, 6.924], [9.337, 1.757, 5.494], [6.716, 5.608, 6.355], [10.051, 0.56, 14.46], [8.079, 3.522, 6.952], [2.84, 0.066, 7.126], [6.01, 0.874, 8.117], [4.488, 3.803, 9.956], [5.057, 2.26, 5.775], [9.622, 5.495, 6.154], [2.166, 10.402, 12.363], [9.193, 2.596, 10.81], [3.342, 8.028, 7.402], [1.396, 0.926, 5.047], [5.08, 5.308, 6.342], [1.995, 6.262, 11.49], [7.048, 5.996, 13.381], [7.493, 1.018, 7.438], [6.711, 3.207, 15.302], [4.271, 2.974, 14.005], [1.676, 6.366, 5.941], [2.732, 5.653, 10.177], [6.116, 7.58, 10.783], [10.054, 3.082, 9.506], [4.261, 6.503, 5.544], [3.506, 9.577, 9.461], [8.68, 5.738, 13.343], [0.707, 5.04, 6.291], [0.256, 8.754, 10.916], [0.707, 1.94, 7.319], [2.783, 3.473, 11.859], [5.08, 1.998, 7.388], [3.183, 2.046, 18.959], [9.019, 4.678, 23.414], [3.865, 10.163, 19.211], [5.506, 7.448, 21.005], [3.767, 2.091, 24.52], [7.267, 2.092, 24.522], [5.516, 10.189, 21.207], [5.516, 6.04, 24.895], [2.08, 8.823, 19.455], [0.137, 9.812, 19.68], [9.248, 7.578, 20.744], [3.721, 4.669, 19.441], [10.492, 7.064, 16.825], [0.263, 8.814, 23.138], [9.02, 3.235, 24.944], [3.767, 8.813, 23.135], [2.016, 7.437, 21.022], [1.75, 3.629, 14.272], [3.771, 6.092, 22.936], [4.069, 0.702, 16.376], [1.622, 1.965, 16.681], [7.262, 8.812, 23.137], [9.012, 9.926, 23.421], [7.265, 6.093, 22.936], [9.013, 0.792, 24.894], [0.814, 7.31, 18.713], [0.364, 6.272, 20.714], [5.515, 9.93, 23.424], [7.272, 3.563, 23.128], [2.016, 3.233, 24.938], [0.222, 0.992, 20.855], [8.982, 2.233, 21.081], [5.591, 3.761, 19.527], [7.322, 4.878, 19.413], [0.268, 6.094, 22.935], [5.52, 4.68, 23.413], [5.516, 0.795, 24.9], [0.264, 7.337, 24.524], [9.064, 5.016, 21.245], [3.766, 7.338, 24.524], [5.433, 2.98, 17.65], [9.011, 8.481, 24.949], [2.093, 10.157, 21.186], [9.054, 3.586, 19.549], [5.559, 4.989, 21.27], [7.307, 6.289, 20.847], [0.266, 2.09, 24.518], [2.015, 6.038, 24.891], [3.77, 3.562, 23.126], [2.015, 0.791, 24.891], [0.263, 0.843, 22.935], [9.254, 8.831, 17.894], [7.214, 1.092, 20.831], [7.262, 7.337, 24.525], [0.264, 2.288, 19.288], [1.918, 3.553, 19.72], [2.015, 9.925, 23.419], [5.477, 8.805, 19.482], [3.773, 6.275, 20.79], [1.653, 9.29, 13.568], [8.875, 10.235, 21.275], [1.983, 4.926, 21.278], [7.249, 0.877, 16.759], [3.773, 0.843, 22.937], [2.015, 8.481, 24.947], [3.718, 0.98, 20.8], [1.902, 9.805, 17.583], [7.263, 0.843, 22.938], [0.268, 3.563, 23.124], [5.512, 8.484, 24.953], [2.019, 4.677, 23.413], [9.016, 6.04, 24.893], [5.518, 3.237, 24.939], [4.189, 8.365, 14.731], [0.148, 5.258, 16.328], [8.701, 3.292, 17.365], [1.819, 7.308, 15.563], [2.008, 2.203, 21.194], [5.791, 5.69, 17.352], [7.325, 10.17, 19.32], [7.355, 0.556, 11.571], [8.817, 9.032, 19.536], [7.79, 9.682, 13.892], [8.401, 6.631, 17.051], [0.282, 4.783, 19.328], [5.978, 8.425, 17.345], [9.485, 9.499, 13.974], [5.37, 2.244, 20.842], [9.532, 3.642, 12.069], [2.699, 7.875, 14.159], [3.772, 1.321, 10.845], [7.308, 2.366, 19.208], [7.32, 7.733, 19.39], [10.466, 3.227, 15.377], [6.699, 6.946, 16.658], [9.85, 8.278, 15.233], [6.459, 1.895, 13.076], [9.733, 8.787, 12.209], [7.058, 2.528, 16.979], [2.78, 0.886, 17.436], [3.791, 7.63, 19.205], [6.683, 6.731, 14.813]]}, "structure_after_r2SCAN": {"cell_angstrom": [10.5, 10.5, 30.0], "elements": "O O Si O O O O O O Si Si O Si Si Si O O O Si O O O Si O O O Si Si O O Si O O O Si O Si O O Si O O O O O Si O Si O Si Si O O Si Si Si O O O O O Si O O O O Si Si O O O O Hf O O Hf Hf O O Hf O O O Hf O O O O O O O O O Hf O O O Hf Hf O O Hf O Hf O O Hf O Hf O Hf O O O Hf O Hf Hf O O O O O Hf Hf O Hf Hf Hf Hf O O O O O O Hf O O O O Hf O O O O O O O O O La Mo O O O O Mo O O Mo O O O La Mo O O O Mo Mo O O", "tags": "01111011100000101111101111100001011011100010001001100011011011101101010121122121111122211211222211222111122221212111122222112112111111221122222211111111111111111111111111111", "positions_angstrom": [[4.499, 5.243, 7.871], [2.171, 2.655, 9.303], [5.933, 2.743, 13.538], [6.492, 6.808, 12.211], [3.052, 6.362, 12.734], [5.368, 9.921, 7.701], [6.315, 4.228, 12.934], [1.171, 9.936, 11.124], [9.174, 5.82, 10.756], [0.792, 3.009, 8.522], [7.914, 2.068, 6.247], [8.447, 5.785, 8.381], [2.76, 0.124, 5.507], [0.438, 2.083, 5.737], [8.793, 6.833, 9.575], [2.792, 8.955, 5.094], [2.13, 1.104, 13.137], [9.944, 8.05, 9.564], [9.643, 5.128, 12.111], [7.456, 7.663, 9.916], [1.498, 7.478, 10.994], [0.823, 3.657, 5.352], [4.44, 10.235, 10.614], [5.803, 0.649, 9.721], [3.676, 9.706, 12.039], [9.702, 1.072, 11.494], [3.316, 2.728, 10.425], [3.788, 9.513, 7.895], [1.086, 4.467, 7.803], [6.609, 2.054, 5.242], [2.963, 7.455, 5.924], [5.105, 6.453, 10.064], [4.731, 3.863, 5.617], [7.78, 2.334, 10.391], [4.228, 5.234, 9.469], [4.02, 1.155, 5.089], [2.807, 2.622, 13.288], [0.727, 5.432, 12.268], [5.638, 9.015, 10.935], [8.201, 5.135, 6.924], [9.337, 1.757, 5.494], [6.716, 5.608, 6.355], [9.949, 0.068, 14.481], [8.079, 3.522, 6.952], [2.84, 0.066, 7.126], [6.01, 0.874, 8.117], [4.533, 3.72, 9.963], [5.057, 2.26, 5.775], [9.622, 5.495, 6.154], [2.19, 10.177, 12.388], [9.288, 2.482, 10.853], [3.342, 8.028, 7.402], [1.396, 0.926, 5.047], [5.08, 5.308, 6.342], [2.016, 6.044, 11.472], [6.959, 5.672, 13.244], [7.493, 1.018, 7.438], [6.794, 2.761, 14.982], [4.339, 2.664, 13.826], [1.676, 6.366, 5.941], [2.73, 5.481, 10.136], [6.099, 7.477, 10.79], [10.134, 3.1, 9.597], [4.261, 6.503, 5.544], [3.52, 9.551, 9.464], [8.607, 5.627, 13.283], [0.707, 5.04, 6.291], [0.341, 8.56, 10.864], [0.707, 1.94, 7.319], [2.726, 3.34, 11.825], [5.08, 1.998, 7.388], [3.012, 1.348, 18.6], [8.765, 3.95, 23.043], [3.605, 9.44, 18.862], [5.26, 6.702, 20.654], [3.514, 1.364, 24.149], [7.014, 1.365, 24.151], [5.248, 9.468, 20.867], [5.262, 5.313, 24.524], [1.821, 8.093, 19.119], [-0.126, 9.019, 19.408], [8.96, 6.814, 20.391], [3.469, 3.948, 19.064], [10.279, 6.365, 16.506], [0.01, 8.087, 22.767], [8.766, 2.508, 24.573], [3.513, 8.086, 22.764], [1.756, 6.7, 20.684], [1.831, 3.375, 14.285], [3.517, 5.365, 22.565], [3.792, -0.042, 16.012], [1.424, 1.306, 16.352], [7.008, 8.085, 22.766], [8.758, 9.199, 23.05], [7.011, 5.366, 22.565], [8.759, 0.065, 24.523], [0.531, 6.578, 18.415], [0.11, 5.531, 20.346], [5.261, 9.203, 23.054], [7.018, 2.836, 22.757], [1.762, 2.506, 24.567], [-0.012, 0.252, 20.491], [8.736, 1.476, 20.698], [5.331, 3.021, 19.087], [7.091, 4.093, 19.045], [0.014, 5.367, 22.564], [5.266, 3.953, 23.042], [5.262, 0.068, 24.53], [0.01, 6.61, 24.154], [8.816, 4.269, 20.88], [3.512, 6.611, 24.153], [5.284, 2.304, 17.193], [8.757, 7.754, 24.578], [1.853, 9.432, 20.829], [8.835, 2.823, 19.164], [5.309, 4.238, 20.88], [7.049, 5.515, 20.464], [0.012, 1.363, 24.147], [1.761, 5.311, 24.52], [3.516, 2.835, 22.755], [1.762, 0.064, 24.52], [0.009, 0.116, 22.564], [8.96, 8.217, 17.572], [6.953, 0.375, 20.452], [7.008, 6.61, 24.154], [0.057, 1.516, 18.932], [1.689, 2.819, 19.345], [1.761, 9.198, 23.048], [5.21, 8.086, 19.158], [3.522, 5.54, 20.419], [1.723, 9.006, 13.548], [8.599, 9.493, 20.91], [1.737, 4.186, 20.907], [7.047, 0.232, 16.218], [3.519, 0.116, 22.566], [1.761, 7.754, 24.576], [3.479, 0.261, 20.439], [1.613, 9.123, 17.281], [7.009, 0.116, 22.567], [0.014, 2.836, 22.753], [5.259, 7.757, 24.582], [1.765, 3.95, 23.042], [8.762, 5.313, 24.522], [5.264, 2.51, 24.568], [4.096, 7.892, 14.837], [-0.099, 4.591, 15.979], [8.622, 2.505, 17.045], [1.649, 6.765, 15.404], [1.777, 1.475, 20.829], [5.533, 5.094, 17.204], [7.039, 9.412, 18.998], [7.57, 0.239, 11.328], [8.55, 8.292, 19.221], [7.682, 9.256, 13.719], [8.218, 5.951, 16.788], [0.045, 4.032, 18.965], [5.712, 7.852, 17.084], [9.362, 9.051, 13.887], [5.135, 1.515, 20.438], [9.526, 3.525, 12.149], [2.634, 7.497, 14.15], [3.784, 1.259, 10.825], [7.076, 1.602, 18.793], [7.054, 6.947, 18.982], [10.39, 2.619, 14.856], [6.49, 6.336, 16.542], [9.694, 7.726, 15.027], [6.423, 1.464, 12.776], [9.748, 8.548, 12.105], [6.949, 1.862, 16.593], [2.534, 0.185, 17.099], [3.523, 6.904, 18.866], [6.423, 6.183, 14.712]]}, "run_times": ["melt and quench of 2 cells with the learned potential PET-MAD, 64 runs (173 atoms): 2,351 to 5,609 s each on 4 vCPUs (AMD EPYC, Intel Xeon).", "r²SCAN relaxation, 127 runs (173 atoms): 161 to 933 s each on 16 vCPUs (AMD EPYC, Intel Xeon).", "HSE06 single point, 4 runs (173 atoms): 524 to 1,061 s each on 16 vCPUs (AMD EPYC, Intel Xeon)."]}